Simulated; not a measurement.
{"formula": "C11H15FN2O5", "space_group": "C2", "property": "effective masses", "method": {"name": "r²SCAN+rVV10 without spin–orbit coupling or phonons, as the bare bands' conductivity masses, averaged over each edge's carriers at 300 K", "program": "The DFT code and BoltzTraP2 26.3.1"}, "notes": ["A carrier's mass is the harmonic mean over directions.", "The distance to the next band is the least at one k-point, among the states within 0.1 eV of the edge.", "A density-of-states mass gives the effective density of states at 300 K, and can lie under the conductivity mass where a band isn't parabolic.", "Values are capped at 50 mₑ. A heavier mass is only rough, and the interpolation's noise can make it far too light.", "Coordinates of k are in the reciprocal axes of the conventional cell.", "The remaining notes are on the crystal's structure and ground state.", "In a crystal of molecules, the gap in r²SCAN+rVV10 was typically 35 to 45% narrower than by G₀W₀ in our tests."], "values": {"electron_mass_mₑ": 12, "electron_masses_by_direction_mₑ": {"along b": 5.4, "at 17° from the normal to the ab plane": 23, "at 17° from a": "over 50"}, "electron_density_of_states_mass_mₑ": 7.9, "effective_density_of_conduction_states_at_300_K_per_cm3": 5.6e+20, "conduction_bottom_at": "Γ", "distance_to_the_next_conduction_band_eV": 0.02, "hole_mass_mₑ": 4.6, "hole_masses_by_direction_mₑ": {"along b": 1.8, "at 5° from the normal to the ab plane": 13, "at 5° from a": "over 50"}, "hole_density_of_states_mass_mₑ": 5.3, "effective_density_of_valence_states_at_300_K_per_cm3": 3e+20, "valence_top_at": "zone-boundary point k = (0, 0, 0.5)", "distance_to_the_next_valence_band_eV": 0.07}, "structure": {"cell": {"a": 20.695, "b": 5.5, "c": 13.211, "beta": 126.91}, "sites": [["C", "4c", 0.0446, 0, 0.3335], ["C", "4c", 0.0657, 0.1194, 0.2606], ["C", "4c", 0.0932, 0.5258, 0.664], ["C", "4c", 0.0993, 0.7459, 0.9927], ["C", "4c", 0.1247, 0.0341, 0.2557], ["C", "4c", 0.1396, 0.3424, 0.6454], ["C", "4c", 0.1521, 0.703, 0.3953], ["C", "4c", 0.1864, 0.6904, 0.1014], ["C", "4c", 0.2276, 0.7242, 0.3083], ["C", "4c", 0.2262, 0.5255, 0.0617], ["C", "4c", 0.2276, 0.4131, 0.7126], ["H", "4c", 0.0317, 0.4602, 0.6187], ["H", "4c", 0.058, 0.864, 0.6139], ["H", "4c", 0.0651, 0.5782, 0.9526], ["H", "4c", 0.0714, 0.8578, 0.025], ["H", "4c", 0.0884, 0.7382, 0.4694], ["H", "4c", 0.0974, 0.8448, 0.9193], ["H", "4c", 0.1111, 0.3253, 0.5441], ["H", "4c", 0.1219, 0.5508, 0.7651], ["H", "4c", 0.1414, 0.1271, 0.2021], ["H", "4c", 0.1365, 0.1648, 0.6786], ["H", "4c", 0.1947, 0.3512, 0.0318], ["H", "4c", 0.2107, 0.9931, 0.8592], ["H", "4c", 0.223, 0.6039, -0.0168], ["H", "4c", 0.2311, 0.5953, 0.6836], ["H", "4c", 0.2329, 0.1183, 0.6059], ["O", "4c", 0.0105, 0.0612, 0.6609], ["O", "4c", 0.0923, 0.7504, 0.6087], ["O", "4c", 0.1918, 0.5689, 0.2034], ["O", "4c", 0.1884, 0.5183, 0.4531], ["O", "4c", 0.2275, 0.9165, 0.1526], ["N", "4c", 0.0936, 0.8041, 0.4012], ["N", "4c", 0.1661, 0.8273, 0.3187], ["F", "4c", 0.0255, 0.3228, 0.199]], "relaxed_in": "r²SCAN+rVV10", "starting_structure": "a measured one from the Crystallography Open Database"}, "ground_state": {"method": "r²SCAN+rVV10", "program": "dft", "energy_above_hull_meV_per_atom": 236, "magnetic_order": "none"}, "notes_on_the_results": {"notes": ["Electrons, whose edge lies at Γ: 5.37 mₑ along b, 23.2 at 17° from the normal to the ab plane and 87 at 17° from a, with a harmonic mean of 12.5. Their density-of-states mass, with all bands and valleys, is 7.90 mₑ. At the edge's own wavevector, the next band lies 0.08 eV higher. Among the states within 0.1 eV of the edge, that vertical distance falls to about 0.02 eV.", "Holes, whose edge lies at the zone-boundary point k = (0, 0, 0.5): 1.80 mₑ along b, 13.1 at 5° from the normal to the ab plane and 60 at 5° from a, with a harmonic mean of 4.62. Their density-of-states mass, with all bands and valleys, is 5.28 mₑ. At the edge's own wavevector, the next band lies 0.20 eV lower. Among the states within 0.1 eV of the edge, that vertical distance falls to about 0.07 eV.", "The remaining notes are on the crystal's structure and ground state.", "Its volume ends 6% smaller than in the measured structure from which it began. The calculation leaves out thermal and zero-point expansion."], "on_the_method": {"known_error": "We have no test on crystals of molecules or on bands as narrow as its electrons' and holes', whose masses depend strongly on the functional, and whose real carriers often hop as small polarons."}}, "run_times": {"this_property": ["r²SCAN+rVV10 single point with band energies, 6 runs (68 atoms, 24 k-points): from 8 s (bands at 1 k-point) to 3.4 min (bands at 320 k-points) on 16 vCPUs, summing to 8.4 min.", "BoltzTraP2, band interpolation and Boltzmann transport (68 atoms, 5 bands, 256 irreducible k-points): 3 s on 4 vCPUs (AMD EPYC).", "Together these used 2.3 vCPU-hours."]}}